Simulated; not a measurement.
{"property": "XPS core-level shifts at a defect", "host": "bulk 2H-MoS₂", "formula": "MoS2", "space_group": "P6_3/mmc", "defect": "N on a site of S next to P on a site of S", "symbol": "N_S–P_S(0)", "charge": 0, "series": ["Core-level shifts of N in bulk 2H-MoS₂", "Core-level shifts of P in bulk 2H-MoS₂", "Core-level shifts of the host's atoms around a guest on a site of S next to P on a site of S in bulk 2H-MoS₂"], "method": "Every value is calculated by DFT, and not measured, in the plane-wave PAW program VASP 6.6.1. The cell has 120 sites, on the measured lattice (Physical Review B 65, 0921051, 2002), with one mean-value k-point, a cutoff of 410 eV and the PAW files Mo_sv, N, P_GW and S_GW. The start is the lowest state of this charge in an earlier search of many sites, shapes and spins, in r²SCAN and HSE06. Its relaxation is in the meta-GGA r²SCAN, as a closed shell. That state's bonds, charges and core levels are used to choose at most three atoms, within 5.5 Å of the defect. On that structure, r²SCAN, the screened hybrid HSE06 and the GGA PBEsol give each one's binding energy as the difference of two total energies (ΔSCF), without and with a whole core hole. Its electron leaves the cell, the valence electrons relax, and the atoms and the other core electrons are held. The hole has no spin, and there is no spin–orbit coupling. Such an energy holds a constant of the PAW file, so only its shift is given, from a reference in the same supercell. Our own code aligns each cell with the perfect one by its far atoms' core levels, and takes out the potential of a charged defect's images, as Kumagai and Oba's point charges (Phys. Rev. B 89, 195205) in the crystal's calculated static permittivity. Bader charges are from critic2, with the smooth valence density summed in the whole density's basins, so they can differ from all-electron ones. The warm-ups start from neutral atoms' density, which in a charged cell draws a harmless warning from VASP's mixer (BRMIX).", "definitions": "A positive shift is to a higher binding energy. It's that between two peaks of one sample, with one Fermi level, in the limit of few defects. A defect that moves the Fermi level also moves all the peaks together, which isn't counted. A charged defect's own potential is counted, with no screening by free carriers or by a nearby defect of the other sign. The initial-state part is from the Kohn–Sham core level in the ground state, and the screening part is the rest, which is negative where the electrons screen the hole better than at the reference. The final state is the one that an SCF with a closed shell reached, and there are no satellites, widths or intensities. Few atoms lie beside a dilute defect, so a shift doesn't show that its peak could be seen. A small v is a vacancy.", "lab_check": "This method missed its lab check, whose mark was a mean miss of 25%. On 36 shifts of a host's atom with one or two known bonds changed, r²SCAN's mean miss was 0.63 eV, or 56% of the measured shifts' mean size (59% in HSE06 and 52% in PBEsol). Of the 34 that were measured at 0.3 eV or more, it gave 33 the right sign and 1 almost no shift, but it gave the smaller shift of Si–H in silicon the wrong sign. All are lines of O, C, Si, Ge or As, so no metal's line was checked, and none was measured at a lone defect in a bulk crystal. They are of the same bond at a surface, at an interface or in a film, where its strain, screening and charge differ. Our shift was too large in 13 of the 14 where our defect was charged (mostly O–H), and too small in 15 of the 22 where it was neutral. On 6 shifts between two forms of a guest, mostly in heavily doped or implanted samples, r²SCAN's mean miss was 2.55 eV (89%), with every sign right. Most of that miss is from two shifts in SiO₂ between forms of opposite charge, which it made about 2.5 times too large.", "known_error": "In our tests in r²SCAN, a cell about twice as large moved 35 shifts at 16 charged defects by a mean 0.02 eV (1.5% of their mean size) and at most 0.08, and 12 shifts at 6 neutral ones by a mean 0.04 eV (6%) and at most 0.15, at a deep defect in silicon. A cutoff of 600 eV with harder PAW files for the light elements moved 20 shifts by a mean 0.01 eV (0.7%). Like atoms' core levels in the perfect cells differ by up to 0.04 eV, and mostly by under 0.01, so a shift of under 0.1 eV means little. Searching 61 defects again, with three times the random moves, found a lower state at 7 of their 183 stable charges (4%).", "notes": ["In our tests on a few gas molecules, the frozen core of this PAW file for P made P 2p shifts about 8% larger than all-electron ΔSCF's in PySCF.", "In our test on one pair of gas molecules, the frozen core of this PAW file for Mo made the Mo 3d shift 7% larger than all-electron ΔSCF's in PySCF."], "lines": [{"line": "N 1s", "atom": "N1", "which": "the defect's own N", "neighbours_in_r²SCAN": "3 Mo at 2.00 Å and 1 P at 2.02 Å", "Bader_charge_in_r²SCAN_e": -1.2, "against": "the line of N_S(-1) in the same crystal", "shift_eV": {"r²SCAN": 2.16, "HSE06": 2.28}, "no_value": {"PBEsol": "With the core hole, the far atoms feel about half of the usual charge or less, by a rough test of ours. So unless a filled defect level is only polarised, the valence band may have given the defect much of an electron, leaving a hole spread over the cell, whose energy this cell can't give."}, "agreement_between_methods": "The two methods agree on the sign. They span 0.12 eV, or 5% of their mean size.", "parts_in_r²SCAN_eV": {"initial_state": 2.08, "screening": 0.08}, "alignment_and_images_included_in_r²SCAN_eV": 0.26, "reference_sites_in_r²SCAN": [{"neighbours": "3 Mo at 2.02 Å", "Bader_charge_e": -1.12}]}, {"line": "P 2p", "atom": "P2", "which": "the defect's own P", "neighbours_in_r²SCAN": "1 N at 2.02 Å and 3 Mo at 2.42 Å", "Bader_charge_in_r²SCAN_e": 0.01, "against": "the line of P_S(-1) in the same crystal", "shift_eV": {"r²SCAN": 1.72, "HSE06": 1.79, "PBEsol": 1.63}, "agreement_between_methods": "The three methods agree on the sign. They span 0.16 eV, or 9% of their mean size.", "parts_in_r²SCAN_eV": {"initial_state": 1.66, "screening": 0.06}, "alignment_and_images_included_in_r²SCAN_eV": 0.2, "reference_sites_in_r²SCAN": [{"neighbours": "3 Mo at 2.44 Å", "Bader_charge_e": -0.43}]}, {"line": "Mo 3d", "atom": "Mo4", "which": "the Mo whose bonds the defect changes most, or one of several such, which is on or near a site of its own, 2.0 Å from the nearest part of the defect", "neighbours_in_r²SCAN": "1 N at 2.00 Å, 4 S at 2.37 to 2.39 Å and 1 P at 2.42 Å", "Bader_charge_in_r²SCAN_e": 1.33, "against": "the line of Mo in the perfect crystal", "shift_eV": {"r²SCAN": -0.13, "HSE06": -0.13, "PBEsol": -0.14}, "agreement_between_methods": "The three methods agree on the sign. They span 0.01 eV, or 8% of their mean size.", "parts_in_r²SCAN_eV": {"initial_state": -0.11, "screening": -0.02}, "alignment_and_images_included_in_r²SCAN_eV": -0.06, "reference_sites_in_r²SCAN": [{"neighbours": "6 S at 2.40 Å", "Bader_charge_e": 1.26}]}], "structure_in_r²SCAN": {"shape": "One N lies between the sites, with 3 Mo at 2.00 Å and 1 P at 2.02 Å. One P lies on a 3-fold site of S, with 1 N at 2.02 Å and 3 Mo at 2.42 Å. A 3-fold site of S is empty, 1.05 Å from the N and 3.07 Å from the P. Those two atoms are 2.02 Å apart.", "largest_force_eV_per_Å": 0.01, "triplet_above_the_closed_shell_at_this_structure_and_k_point_eV": 1.12, "nearest_and_most_shifted_atoms": {"columns": "atom, x, y and z (Å from the defect's middle), Bader charge (e), and initial-state shift (eV; Mo 3d, N 1s, P 2p and S 2p) from its own site in the perfect crystal, or for one of the defect's own atoms from its reference", "rows": ["N1 -0.001 0.000 -0.323 -1.20 +2.08", "P2 -0.001 0.002 1.694 +0.01 +1.66", "Mo3 -0.001 -1.925 0.235 +1.33 -0.11", "Mo4 1.665 0.965 0.232 +1.33 -0.11", "Mo5 -1.667 0.965 0.234 +1.33 -0.11", "S6 3.143 0.004 -1.379 -0.64 -0.04", "S7 1.570 -2.724 -1.377 -0.64 -0.04", "S8 -3.143 0.002 -1.378 -0.64 -0.04", "S9 1.574 2.725 -1.381 -0.64 -0.05", "S10 -1.572 -2.727 -1.375 -0.64 -0.04", "S11 -1.575 2.724 -1.380 -0.64 -0.04", "S12 -3.215 0.021 1.761 -0.64 +0.01", "S13 3.213 0.021 1.760 -0.64 +0.01", "S14 1.594 -2.792 1.762 -0.64 +0.01", "S15 -1.595 -2.793 1.763 -0.64 +0.01", "S16 -1.623 2.782 1.759 -0.64 +0.01", "Mo17 -4.767 0.913 0.162 +1.24 -0.08", "Mo18 4.767 0.913 0.162 +1.24 -0.08", "Mo19 -1.598 -4.586 0.168 +1.24 -0.07", "Mo20 -3.173 3.680 0.161 +1.24 -0.07", "Mo21 3.173 3.679 0.160 +1.24 -0.08"]}, "references": {"N_S(-1)": "One N lies 0.54 Å from a 3-fold site of S, with 3 Mo at 2.02 Å.", "P_S(-1)": "One P lies on a 3-fold site of S, with 3 Mo at 2.44 Å."}, "primitive_cell_Å": ["3.1690 0.0000 0.0000", "-1.5845 2.7444 0.0000", "0.0000 0.0000 12.3240"], "supercell_matrix": [[4, 0, 0], [0, -1, -1], [3, 5, 0]], "nearest_image_Å": 12.7}, "run_times": ["r²SCAN relaxation in VASP, with core levels and a triplet's single point, 3 runs (120 atoms): 518 to 1,057 s each on 16 vCPUs (AMD EPYC, Intel Xeon).", "r²SCAN relaxation of the perfect cell in VASP, with core levels (120 atoms): 295 s on 16 vCPUs (AMD EPYC).", "r²SCAN single point in VASP, and its Bader charges in critic2, 4 runs (120 atoms): 189 to 639 s each on 16 vCPUs (AMD EPYC, Intel Xeon).", "r²SCAN single points without a core hole and with each, in VASP, from a semilocal warm-up, 5 runs (120 atoms): 392 to 912 s each on 16 vCPUs (AMD EPYC, Intel Xeon).", "HSE06 single point without a core hole, in VASP, from a semilocal warm-up, 4 runs (120 atoms): 1,136 to 1,871 s each on 16 vCPUs (AMD EPYC).", "HSE06 single point with a core hole, in VASP, from a semilocal warm-up, 7 runs (120 atoms): 1,228 to 1,817 s each on 16 vCPUs (AMD EPYC, Intel Xeon).", "PBEsol single points without a core hole and with each, in VASP, from a semilocal warm-up, 5 runs (120 atoms): 191 to 425 s each on 16 vCPUs (AMD EPYC, Intel Xeon).", "PBEsol single point without a core hole, in VASP, from a semilocal warm-up (120 atoms): 118 s on 16 vCPUs (AMD EPYC)."]}